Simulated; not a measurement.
{"formula": "Sc3CrFe8", "space_group": "R3m", "property": "Bader charges", "method": {"name": "r²SCAN, with Bader's analysis of the density", "program": "our DFT code", "known_error": "In our tests on over 100 crystals, our DFT code's and VASP's mean charges of an element differed by 0.01 e in the median, and by about 0.3 e at most, in perchlorates, where our DFT code's match a calculation with all the electrons."}, "notes": ["Sites are numbered by element in the order of the structure's list, and are given only where an element's atoms differ by 0.05 e or more.", "A Bader charge is not an oxidation state: in a salt it's usually smaller, and in an alloy it also counts how the atoms share the space.", "Our own script averages the atoms' charges, and gives any maximum of the density on a bond between two like atoms of a non-metal or metalloid to those atoms.", "Electrons between the atoms, as in an electride, count as an atom's unless the density has a maximum there.", "The remaining notes are on the crystal's structure and ground state.", "r²SCAN puts the magnetic metals Cr, Fe and Co too low in energy beside many of their compounds, so one that has been made can seem unstable, most of all where that element is among its competing phases.", "r²SCAN can give a metal moments that are too large, or that the real one lacks, and can choose the wrong order."], "values": {"mean_charges_e": {"Sc": 1.45, "Cr": 0.42, "Fe": -0.6}, "charges_of_unlike_sites_e": {"Fe1": -0.5, "Fe2": -0.68, "Fe3": -0.56, "Fe4": -0.63}, "mean_basin_volumes_Å3": {"Sc": 10.9, "Cr": 14.5, "Fe": 15.5}}, "structure": {"cell": {"a": 4.949, "c": 24.188}, "sites": [["Sc", "3a", 0, 0, 0], ["Sc", "3a", 0, 0, 0.1255], ["Sc", "3a", 0, 0, 0.5019], ["Cr", "3a", 0, 0, 0.6259], ["Fe", "3a", 0, 0, 0.3136], ["Fe", "3a", 0, 0, 0.8138], ["Fe", "9b", 0.1663, 0.8337, 0.898], ["Fe", "9b", 0.1661, 0.8339, 0.396]], "relaxed_in": "r²SCAN", "starting_structure": "a calculated one from the Alexandria database"}, "ground_state": {"method": "r²SCAN", "program": "our DFT code", "energy_above_hull_meV_per_atom": 39, "magnetic_order": "ferrimagnetic"}, "run_times": {"this_property": ["Our DFT code, r²SCAN single point with Bader charges (12 atoms, 500 k-points, spin-polarised): 53 s on 16 vCPUs (AMD EPYC)."]}}